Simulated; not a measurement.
{"formula": "KZnInBr4", "space_group": "P2_1/m", "property": "electric field gradients and quadrupole couplings", "method": {"name": "r²SCAN+rVV10", "program": "dft", "known_error": "In our tests on 74 crystals, 83 quadrupole couplings of various elements lay typically 10% from the measured ones, and within 25% four times in five, though small ones can be far off."}, "notes": ["The gradients are for atoms at rest. Vzz is the tensor's principal value of largest size. A coupling is the size of eQVzz/h, for the isotope's tabulated quadrupole moment Q (Stone, IAEA, INDC(NDS)-0833, 2021). A site's number counts its element's sites in the structure's order.", "Spin–orbit coupling is left out, which can move the gradients at and beside In. In our tests it moved some heavy elements' by next to nothing, and Bi's in Bi₂Se₃ by over half.", "The remaining notes are on the crystal's structure and ground state.", "The gap of a halide in r²SCAN+rVV10 is typically 25 to 35% too narrow, by our tests."], "values": {"sites": {"K": {"Vzz_1e21_V_per_m2": -1.11, "asymmetry": 0.47, "isotope": "39K", "quadrupole_coupling_size_MHz": 1.62, "highest_NQR_line_MHz": 0.841}, "Zn": {"Vzz_1e21_V_per_m2": 1.1, "asymmetry": 0.79, "isotope": "67Zn", "quadrupole_coupling_size_MHz": 3.26, "highest_NQR_line_MHz": 0.892}, "In": {"Vzz_1e21_V_per_m2": -1.5, "asymmetry": 0.26, "isotope": "115In", "quadrupole_coupling_size_MHz": 28.0, "highest_NQR_line_MHz": 4.64}, "Br1": {"Vzz_1e21_V_per_m2": 25.6, "asymmetry": 0.19, "Vzz_axis": "towards a neighbouring Zn", "isotope": "79Br", "quadrupole_coupling_size_MHz": 191, "highest_NQR_line_MHz": 96.0}, "Br2": {"Vzz_1e21_V_per_m2": 23.6, "asymmetry": 0.05, "Vzz_axis": "towards a neighbouring Zn", "isotope": "79Br", "quadrupole_coupling_size_MHz": 176, "highest_NQR_line_MHz": 88.0}, "Br3": {"Vzz_1e21_V_per_m2": 14.8, "asymmetry": 0.07, "Vzz_axis": "towards a neighbouring Zn", "isotope": "79Br", "quadrupole_coupling_size_MHz": 111, "highest_NQR_line_MHz": 55.3}}}, "structure": {"cell": {"a": 7.052, "b": 7.293, "c": 9.136, "beta": 109.16}, "sites": [["K", "2e", 0.2091, 0.25, 0.0432], ["Zn", "2e", 0.7888, 0.25, 0.2118], ["In", "2e", 0.2747, 0.25, 0.5735], ["Br", "2e", 0.5777, 0.25, 0.3684], ["Br", "2e", 0.617, 0.25, 0.9371], ["Br", "4f", -0.0188, 0.0059, 0.7254]], "relaxed_in": "r²SCAN+rVV10", "starting_structure": "a calculated one from the Alexandria database"}, "ground_state": {"method": "r²SCAN+rVV10", "program": "dft", "energy_above_hull_meV_per_atom": 9, "magnetic_order": "none"}, "notes_on_the_results": {"notes": ["By Löwdin's projections, Br1's p orbital along the axis of Vzz holds 1.73 electrons, and the two across it 1.92 each on average; Br2's p orbital along the axis of Vzz holds 1.75 electrons, and the two across it 1.94 each on average; Br3's p orbital along the axis of Vzz holds 1.80 electrons, and the two across it 1.88 each on average. These counts move charge from anions to cations, so they compare only between sites with like neighbours, and to about 0.03 electron. In our tests an imbalance of under 0.2 electron followed the gradient poorly."]}, "run_times": {"this_property": ["r²SCAN+rVV10 single point with electric field gradients (14 atoms, 90 k-points): 9 s on 16 vCPUs (AMD EPYC).", "r²SCAN+rVV10 single point (14 atoms, 90 k-points): 6 s on 16 vCPUs (AMD EPYC).", "Together these used 4.0 vCPU-minutes."]}}